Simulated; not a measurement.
{"formula": "Y2Pt3Ge", "space_group": "R-3m", "property": "optical response and colour of a metal", "method": {"name": "r²SCAN", "program": "dft", "known_error": "In our tests on 21 metals, its reflectance near 633 nm missed the measured one by 4 percentage points in the median, but by 19 to 28 in copper, TiN and AuAl₂, and in an earlier test by 38 in VN."}, "notes": ["The spectrum is that of independent particles, without local fields or spin–orbit coupling. The free electrons' damping isn't calculated, but taken as 0.1 eV. The transitions between bands are smeared by 0.1 eV, and their lifetimes, which would smooth peaks and dips, are left out.", "A reflectance is a flat surface's at normal incidence, and the colour is that of its mirror reflection in daylight. They and ε are means over polarisations. The film is free-standing and has that mean ε, and the sunlight is AM1.5G. The sphere is far smaller than the wavelength, and a value for a range is a mean over photon energy.", "The lowest plasmon is taken as the first energy at which ε₁ rises through zero with an ε₂ under 2, or under 5 if that zero is sharp. The strongest peak of energy loss can lie far higher. Over 8 eV ε₁ often grazes zero, so the plasmon can be many eV wide, and another zero could have counted. Its energy hasn't been tested against measurement."], "values": {"unscreened_plasma_energy_of_free_electrons_eV": 4.66, "least_unscreened_plasma_energy_over_polarisations_eV": 3.54, "polarisation_of_plasmon_and_onset": "along c", "lowest_plasmon_eV": 13.43, "interband_onset_eV": null, "reflectance_percent": {"450 nm": 51, "550 nm": 55, "633 nm": 59, "650 nm": 60}, "permittivity_at_633_nm": {"ε1": -1.6, "ε2": 15}, "interband_ε2": {"0.5 eV": 74, "0.75 eV": 49, "1 eV": 28, "1.25 eV": 27, "1.5 eV": 22, "2 eV": 15, "3 eV": 9.9, "5 eV": 9.9}, "plasmonic_quality_−ε1/ε2_at_633_nm": 0.11, "colour_CIELAB": {"L*": 79, "a*": 2, "b*": 6, "C*": 6}, "sunlight_absorbed_by_an_opaque_piece_percent": 39, "daylight_through_a_10_nm_film_percent": 28, "width_of_hyperbolic_range_eV": 0.0, "absorption_of_a_small_sphere_in_water_um2_per_um3": {"400 to 700 nm": 19, "700 to 1350 nm": 4.4}, "mean_interband_ε2_from_800_to_2500_nm": 38}, "structure": {"cell": {"a": 5.507, "c": 12.655}, "sites": [["Y", "6c", 0, 0, 0.3752], ["Pt", "9d", 0.5, 0, 0.5], ["Ge", "3a", 0, 0, 0]], "relaxed_in": "r²SCAN", "starting_structure": "a calculated one from the Alexandria database"}, "ground_state": {"method": "r²SCAN", "program": "dft", "energy_above_hull_meV_per_atom": 107, "magnetic_order": "none"}, "notes_on_the_results": {"notes": ["The free electrons' plasma energy is 4.66 eV (3.5 across c and 6.3 along c). The plasmon is given for light polarised along c, where the crystal conducts best. That polarisation's ε₁ first rises through zero at 2.54 eV, but with an ε₂ of 6.1 that is too damped to count as a plasmon. The lowest zero that is sharp, or has little loss, is the plasmon at 13.43 eV.", "Up to 8 eV, the mean ε₂ of the transitions between bands has local peaks of 10 at 4.9 eV and 8.3 at 6.4 eV. For light polarised along c, the ε₂ of the transitions between bands is already over 1 at 0.3 eV, the lowest energy that is looked at, so no onset is given. A clear window, in which it stays under 1 just above the plasmon, is looked for only where the plasmon lies under 5 eV.", "At 633 nm, by axis, ε is 4.1 + 19i across c and −13 + 7.4i along c. Depending on the polarisation, it reflects 49% across c and 78% along c, a contrast of 29 points.", "Between 0.5 and 5 eV, a small sphere of it in water absorbs with its most prominent peak at 2.41 eV, where its cross-section for each volume is 23 μm² per μm³ and ε is −3.0 + 5.4i for the polarisation that absorbs most. By 5 eV that cross-section has risen further, to 48. The sphere's plasmon needs ε₁ near −3.5 and a small ε₂.", "From 0.94 eV to 2.44 eV, ε₁ is negative for one polarisation and positive for another, and that is the widest of several such stretches. But to count as hyperbolic it has to be larger in size than ε₂ in both, and no such range is 0.05 eV wide. Within that stretch it comes nearest at 1.15 eV, where ε is 8.5 + 28i across c and −46 + 27i along c."]}, "run_times": {"this_property": ["r²SCAN single point with independent-particle optics (6 atoms, 8×8×8 k-mesh, 105 bands, k·p interpolation between the k-points): 84 s on 4 vCPUs (Intel Xeon)."]}}